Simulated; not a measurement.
{"formula": "Ba2Sr5Mg", "space_group": "Pbam", "property": "relaxed structure and formation energy", "method": {"name": "r²SCAN", "program": "dft", "known_error": "On alloys and other crystals with few anions or none in our tests, it missed measured formation enthalpies by 0.05 eV per atom and volumes by 1.5% on average. Its competing phases and elements may have used any of our builds. Put on one zero, their energies agreed within 0.13 meV per atom in nine of ten, but about one magnetic run in fifty ended in another state."}, "notes": ["A learned potential took the relaxation's first steps, and DFT finished it. No distortion of lower symmetry was looked for, except any that an order of spins or orbitals brings, so the crystal may be unstable against one.", "The hull is built from a list of measured and predicted phases of these elements, in the same method. Most of those were relaxed by a learned potential and then loosely by DFT, which in a few left the potential's cell as it was.", "The states at the Fermi level are averaged over about 0.1 eV.", "A label such as Sr1 counts that element's sites, in the structure's order.", "The formation energy is relative to bcc Ba, fcc Sr (ferromagnetic in r²SCAN, unlike the real metal; the moments lower that metal by about 8 meV per Sr atom) and hcp Mg.", "Our list of phases has no other structure of this formula, so none was compared."], "caution": "Some of these results are doubtful; see the notes after them.", "values": {"formation_energy_eV_per_atom": -0.004, "energy_above_hull_meV_per_atom": 25, "cohesive_energy_eV_per_atom": 1.85, "band_gap_eV": 0.0, "states_at_fermi_level_per_eV_per_atom": 1.0, "unenhanced_sommerfeld_coefficient_mJ_per_K2_per_mol_of_atoms": 2.36, "density_g_per_cm3": 2.81, "volume_Å3_per_atom": 54.46, "magnetic_order": "ferrimagnetic", "kind_of_order_is_decided_in_this_method": true, "net_moment_μB_per_formula_unit": 0.09, "dimensions_of_bonding": 3, "is_polar": false, "nearest_neighbours_Å": {"Sr–Mg": 3.72, "Ba–Mg": 3.77, "Sr–Sr": 4.22}, "neighbours": {"Ba": "2 Mg at 3.77 Å (72° apart), 8 Sr (1 at 4.25, 3 at 4.31 and 4 at 4.35 Å) and 2 Ba at 4.42 Å [distorted anticuboctahedron]", "Sr1": "8 Sr (2 at 4.22, 2 at 4.42 and 4 at 4.43 Å) and 4 Ba at 4.35 Å [cuboctahedron]", "Sr2": "2 Mg at 3.72 Å (73° apart), 2 Ba at 4.25 and 4.31 Å and 8 Sr at 4.31 to 4.43 Å [distorted anticuboctahedron]", "Sr3": "7 Sr at 4.22 to 4.42 Å and 4 Ba (2 at 4.31 and 2 at 4.35 Å)", "Mg": "4 Sr at 3.72 Å and 4 Ba at 3.77 Å"}, "lowest_mixture_of_other_formulas": [{"formula": "BaSr17", "space_group": "C2/m", "share_of_atoms": 0.56, "formation_energy_eV_per_atom": -0.006, "structure_is_by_analogy": true}, {"formula": "Ba13Sr2", "space_group": "P-1", "share_of_atoms": 0.253, "formation_energy_eV_per_atom": -0.022, "structure_is_from": "Alexandria"}, {"formula": "SrMg2", "space_group": "P6_3/mmc", "share_of_atoms": 0.188, "formation_energy_eV_per_atom": -0.111, "structure_is_from": "the Materials Project"}], "energy_above_that_mixture_meV_per_atom": 25}, "structure": {"cell": {"a": 10.482, "b": 18.816, "c": 4.418}, "sites": [["Ba", "4g", 0.2076, 0.3856, 0], ["Sr", "2b", 0, 0, 0.5], ["Sr", "4g", 0.1975, 0.6148, 0], ["Sr", "4h", 0.006, 0.2243, 0.5], ["Mg", "2d", 0, 0.5, 0.5]], "relaxed_in": "r²SCAN", "before_relaxation": {"source": "a calculated one from the Alexandria database", "space_group": "Pbam", "cell": {"a": 10.392, "b": 18.567, "c": 4.362}, "sites": [["Ba", "4g", 0.2085, 0.3846, 0], ["Sr", "2b", 0, 0, 0.5], ["Sr", "4g", 0.2024, 0.6144, 0], ["Sr", "4h", 0.0037, 0.2274, 0.5], ["Mg", "2d", 0, 0.5, 0.5]]}}, "notes_on_the_results": {"notes": ["DFT often gives a metal weak moments that the real one lacks, so this one's may not be real."]}, "run_times": {"relaxation_and_ground_state": ["The learned potential PET-MAD, first guess at the structure, which DFT may not use (16 atoms): 23 s on 4 vCPUs (AMD EPYC).", "r²SCAN single point, 2 runs (16 atoms): 23 s (42 k-points, light settings) and 2.4 min (12 k-points, spin-polarised) on 4 vCPUs (AMD EPYC).", "r²SCAN single point, 2 runs (16 atoms, 42 k-points, spin-polarised, light settings): 42 to 97 s each on 16 vCPUs (AMD EPYC).", "r²SCAN relaxation, 4 runs (16 atoms): from 25 s (42 k-points, 6 steps) to 4.5 min (60 k-points, spin-polarised, 12 steps) on 16 vCPUs (AMD EPYC), summing to 8.1 min.", "r²SCAN single point with band energies (16 atoms, 108 k-points, bands at 74 k-points, spin-polarised): 2.8 min on 16 vCPUs (AMD EPYC).", "Together these used 3.7 vCPU-hours."]}}